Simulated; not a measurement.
{"formula": "K3Tl4InBr8", "space_group": "R-3m", "property": "relaxed structure and formation energy", "method": {"name": "r²SCAN+rVV10", "program": "our DFT code"}, "notes": ["A learned potential took the relaxation's first steps, and DFT finished it. No distortion of lower symmetry was looked for, except any that an order of spins or orbitals brings, so the crystal may be unstable against one.", "The values with spin–orbit coupling rest on a further run, with no atom moved. All the others leave it out. In our tests on six compounds, our DFT code and VASP differed by 0.01 eV per atom on average in the coupling's effect on the formation energy.", "The hull is built from a list of measured and predicted phases of these elements, in the same method. Most of those were relaxed by a learned potential and then loosely by DFT, which in a few left the potential's cell as it was.", "Without spin–orbit coupling, which lowers free atoms of Tl, Pb, Bi and Po, the cohesive energy is too high.", "A label such as Tl1 counts that element's sites, in the structure's order.", "The formation energy is relative to bcc K, hcp Tl, fcc In and solid Br₂.", "Our list of phases has no other structure of this formula, so none was compared.", "Without spin–orbit coupling, the gap in r²SCAN+rVV10 of a halide of Tl or Pb is typically about 10% too narrow.", "With spin–orbit coupling a gap in r²SCAN+rVV10 is usually too narrow, so it needn't be nearer the real one than the gap without."], "caution": "Some of these results are doubtful; see the notes after them.", "structure": {"cell": {"a": 9.278, "c": 22.906}, "sites": [["K", "9d", 0.5, 0, 0.5], ["Tl", "3a", 0, 0, 0], ["Tl", "9e", 0.5, 0, 0], ["In", "3b", 0, 0, 0.5], ["Br", "6c", 0, 0, 0.2478], ["Br", "18h", 0.1655, 0.8345, 0.0853]], "relaxed_in": "r²SCAN+rVV10", "before_relaxation": {"source": "a calculated one from the Alexandria database", "space_group": "R-3m", "cell": {"a": 9.498, "c": 23.279}, "sites": [["K", "9d", 0.5, 0, 0.5], ["Tl", "3a", 0, 0, 0], ["Tl", "9e", 0.5, 0, 0], ["In", "3b", 0, 0, 0.5], ["Br", "6c", 0, 0, 0.2484], ["Br", "18h", 0.1661, 0.8339, 0.0849]]}}, "values": {"formation_energy_eV_per_atom": -1.284, "energy_above_hull_meV_per_atom": 28, "cohesive_energy_eV_per_atom": 2.95, "band_gap_eV": 2.24, "density_g_per_cm3": 4.93, "volume_Å3_per_atom": 35.57, "magnetic_order": "none", "formation_energy_with_spin_orbit_eV_per_atom": -1.24, "band_gap_with_spin_orbit_eV": 1.93, "dimensions_of_bonding": 3, "is_polar": false, "nearest_neighbours_Å": {"K–Br": 3.25, "In–Br": 3.28, "Tl–Br": 3.3}, "neighbours": {"K": "6 Br (4 at 3.25 and 2 at 3.26 Å) [KBr₆ octahedron]", "Tl1": "6 Br at 3.30 Å [TlBr₆ octahedron]", "Tl2": "6 Br at 3.32 Å [TlBr₆ octahedron]", "In": "6 Br at 3.28 Å [InBr₆ octahedron]", "Br1": "3 K at 3.26 Å and 3 Tl at 3.32 Å", "Br2": "2 K at 3.25 Å, 1 In at 3.28 Å and 3 Tl (1 at 3.30 and 2 at 3.32 Å)"}, "lowest_mixture_of_other_formulas": [{"formula": "TlBr", "space_group": "Pm-3m", "share_of_atoms": 0.5, "formation_energy_eV_per_atom": -0.954, "structure_is_from": "the Materials Project"}, {"formula": "KBr", "space_group": "Fm-3m", "share_of_atoms": 0.375, "formation_energy_eV_per_atom": -1.979, "structure_is_from": "the Materials Project"}, {"formula": "InBr", "space_group": "Cmcm", "share_of_atoms": 0.125, "formation_energy_eV_per_atom": -0.741, "structure_is_from": "the Materials Project"}], "energy_above_that_mixture_meV_per_atom": 28}, "notes_on_the_results": {"notes": ["Through its 6 Br, Tl1 shares edges with 6 Tl, and corners with 6 In. Through its 6 Br, Tl2 shares edges with 6 Tl and 2 In. Through its 6 Br, In shares edges with 6 Tl, and corners with 6 Tl. That count leaves out K.", "No moments survive from a start with parallel spins.", "Whether the band gap is direct is left open, since the calculated cell is nearly 4 copies of a smaller one, whose bands it folds together."], "on_the_method": {"known_error": "On compounds with a large volume per atom in our tests, it missed measured formation enthalpies by 0.06 eV per atom and volumes by 1.7% on average. Its competing phases and elements may have used any of our builds. Put on one zero, their energies agreed within 0.13 meV per atom in nine of ten, but about one magnetic run in fifty ended in another state."}}, "run_times": {"relaxation_and_ground_state": ["The learned potential PET-MAD, first guess at the structure, which DFT may not use (16 atoms): 17 s on 4 vCPUs (Intel Xeon).", "Our DFT code, r²SCAN+rVV10 single point, 2 runs (16 atoms, 16 k-points): 14 s and 24 s (spin-polarised) on 4 vCPUs (Intel Xeon).", "Our DFT code, r²SCAN+rVV10 relaxation, 2 runs (16 atoms): 9 s (16 k-points, 5 steps) and 12 s (4×4×4 k-mesh, 2 steps) on 16 vCPUs.", "Our DFT code, r²SCAN+rVV10 single point with band energies (16 atoms, 16 k-points, bands at 30 k-points): 8 s on 16 vCPUs (AMD EPYC).", "Our DFT code, r²SCAN+rVV10 single point with band energies (16 atoms, 16 k-points, bands at 3 k-points): 14 s on 4 vCPUs (Intel Xeon).", "Our DFT code, r²SCAN+rVV10+SOC single point with band energies, 2 runs (16 atoms, 16 k-points): 9 s (bands at 9 k-points) and 9 s (with a search for the band edges over many further k-points) on 16 vCPUs (AMD EPYC).", "Together these used 17 vCPU-minutes."]}}